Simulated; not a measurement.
{"formula": "SrNi4Ge4", "space_group": "I4/m", "property": "optical response and colour of a metal", "method": {"name": "r²SCAN", "program": "dft", "known_error": "In our tests on 21 metals, its reflectance near 633 nm missed the measured one by 4 percentage points in the median, but by 19 to 28 in copper, TiN and AuAl₂, and in an earlier test by 38 in VN."}, "notes": ["The spectrum is that of independent particles, without local fields or spin–orbit coupling. The free electrons' damping isn't calculated, but taken as 0.1 eV. The transitions between bands are smeared by 0.1 eV, and their lifetimes, which would smooth peaks and dips, are left out.", "A reflectance is a flat surface's at normal incidence, and the colour is that of its mirror reflection in daylight. They and ε are means over polarisations. The film is free-standing and has that mean ε, and the sunlight is AM1.5G. The sphere is far smaller than the wavelength, and a value for a range is a mean over photon energy.", "The lowest plasmon is taken as the first energy at which ε₁ rises through zero with an ε₂ under 2, or under 5 if that zero is sharp. The strongest peak of energy loss can lie far higher. Over 8 eV ε₁ often grazes zero, so the plasmon can be many eV wide, and another zero could have counted. Its energy hasn't been tested against measurement."], "values": {"unscreened_plasma_energy_of_free_electrons_eV": 2.21, "least_unscreened_plasma_energy_over_polarisations_eV": 1.98, "polarisation_of_plasmon_and_onset": "along c", "lowest_plasmon_eV": 14.9, "interband_onset_eV": null, "reflectance_percent": {"450 nm": 50, "550 nm": 57, "633 nm": 59, "650 nm": 59}, "permittivity_at_633_nm": {"ε1": 2.3, "ε2": 30}, "interband_ε2": {"0.5 eV": 18, "0.75 eV": 10, "1 eV": 15, "1.25 eV": 20, "1.5 eV": 29, "2 eV": 28, "3 eV": 12, "5 eV": 9.4}, "colour_CIELAB": {"L*": 80, "a*": -1, "b*": 6, "C*": 7}, "sunlight_absorbed_by_an_opaque_piece_percent": 47, "daylight_through_a_10_nm_film_percent": 19, "width_of_hyperbolic_range_eV": 0.0, "absorption_of_a_small_sphere_in_water_um2_per_um3": {"400 to 700 nm": 15, "700 to 1350 nm": 2.7}, "mean_interband_ε2_from_800_to_2500_nm": 17}, "structure": {"cell": {"a": 8.171, "c": 4.46}, "sites": [["Sr", "2a", 0, 0, 0], ["Ni", "8h", 0.1869, 0.3303, 0], ["Ge", "8h", 0.1277, 0.6129, 0]], "relaxed_in": "r²SCAN", "starting_structure": "a calculated one from the Alexandria database"}, "ground_state": {"method": "r²SCAN", "program": "dft", "energy_above_hull_meV_per_atom": 92, "magnetic_order": "none"}, "notes_on_the_results": {"notes": ["The free electrons' plasma energy is 2.21 eV (2.0 across c and 2.6 along c). The plasmon is given for light polarised along c, where the crystal conducts best. That polarisation's ε₁ first rises through zero at 0.65 eV, but with an ε₂ of 13 that is too damped to count as a plasmon. The lowest zero that is sharp, or has little loss, is the plasmon at 14.90 eV.", "Up to 8 eV, the mean ε₂ of the transitions between bands has a local peak of 35 at 1.8 eV. For light polarised along c, the ε₂ of the transitions between bands is already over 1 at 0.3 eV, the lowest energy that is looked at, so no onset is given. A clear window, in which it stays under 1 just above the plasmon, is looked for only where the plasmon lies under 5 eV.", "The absorption of a small sphere of it in water has no strong, clear peak between 0.5 and 5 eV, but rises to 49 μm² per μm³ by 5 eV. The sphere's plasmon needs ε₁ near −3.5 and a small ε₂.", "From 4.40 eV to 5.64 eV, ε₁ is negative for one polarisation and positive for another, and that is the widest of several such stretches. But to count as hyperbolic it has to be larger in size than ε₂ in both, and no such range is 0.05 eV wide. Within that stretch it comes nearest at 4.64 eV, where ε is 1.8 + 8.4i across c and −6.0 + 14i along c."]}, "run_times": {"this_property": ["r²SCAN single point with independent-particle optics (9 atoms, 384 k-points, 96-point k-mesh for the optics, 140 bands, k·p interpolation between the k-points): 2.0 min on 4 vCPUs (Intel Xeon)."]}}